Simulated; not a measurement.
{"formula": "IrPTe", "space_group": "Pmn2_1", "property": "effective masses", "method": {"name": "r²SCAN without spin–orbit coupling or phonons, as the bare bands' conductivity masses, averaged over each edge's carriers at 300 K", "program": "The DFT code and BoltzTraP2 26.3.1", "known_error": "In our tests against HSE06 with spin–orbit coupling, r²SCAN's mean masses were 8% off for the electrons of 12 semiconductors and 13% off for the holes of nine, which were mostly too light."}, "notes": ["A carrier's mass is the harmonic mean over directions.", "The distance to the next band is the least at one k-point, among the states within 0.1 eV of the edge.", "Spin–orbit coupling on its heavy atoms can change the masses markedly.", "Coordinates of k are in the reciprocal axes of the conventional cell.", "The remaining notes are on the crystal's structure and ground state.", "With spin–orbit coupling a gap in r²SCAN is usually too narrow, so it needn't be nearer the real one than the gap without."], "caution": "The crystal's structure or ground state is in some doubt; see the notes after the results.", "values": {"electron_mass_mₑ": 0.52, "electron_masses_by_direction_mₑ": {"along c": 0.41, "along b": 0.57, "along a": 0.63}, "electron_density_of_states_mass_mₑ": 1.0, "effective_density_of_conduction_states_at_300_K_per_cm3": 2.5e+19, "conduction_bottom_at": "zone-boundary point k = (0.5, 0, 0.5)", "distance_to_the_next_conduction_band_eV": 0.0, "hole_mass_mₑ": 0.3, "hole_masses_by_direction_mₑ": {"along a": 0.22, "along b": 0.24, "along c": 0.69}, "hole_density_of_states_mass_mₑ": 0.51, "effective_density_of_valence_states_at_300_K_per_cm3": 9.1e+18, "valence_top_at": "near k = (0, 0.36, 0)", "distance_to_the_next_valence_band_eV": 0.73}, "structure": {"cell": {"a": 3.848, "b": 4.951, "c": 6.068}, "sites": [["Ir", "2a", 0, 0.2153, 0], ["P", "2a", 0, 0.0347, 0.3645], ["Te", "2a", 0, 0.4512, 0.6134]], "relaxed_in": "r²SCAN", "starting_structure": "a calculated one from the Alexandria database"}, "ground_state": {"method": "r²SCAN", "program": "dft", "energy_above_hull_meV_per_atom": 46, "magnetic_order": "none"}, "notes_on_the_results": {"notes": ["Two bands meet at the conduction bottom, to within 5 meV.", "The remaining notes are on the crystal's structure and ground state.", "Another structure of this formula, one built by analogy with a form of IrAsTe, in space group P2_13, lies 39 meV per atom below the crystal.", "In r²SCAN, a gap as narrow as this crystal's is often half the real one, or less."]}, "run_times": {"this_property": ["r²SCAN single point with band energies, 5 runs (6 atoms, 200 k-points): from 10 s (bands at 1 k-point) to 31 s (bands at 279 k-points) on 4 vCPUs (Intel Xeon), summing to 1.7 min.", "r²SCAN single point with band energies, 2 runs (6 atoms, 200 k-points, bands at 320 k-points): 7 to 11 s each on 16 vCPUs (Intel Xeon).", "BoltzTraP2, band interpolation and Boltzmann transport (6 atoms, 3 bands, 707 irreducible k-points): 41 s on 4 vCPUs (AMD EPYC).", "Together these used 14 vCPU-minutes."]}}